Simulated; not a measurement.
{"formula": "YScS2Br2", "space_group": "Pmm2", "property": "refractive index and optical absorption", "method": {"name": "r²SCAN+rVV10 by independent particles, moved to HSE06's gap, without excitons, local fields, phonons or spin–orbit coupling", "program": "dft", "known_error": "In our tests on 54 crystals with direct gaps over 1.2 eV, it missed the refractive index measured below the gap by 3% on average, while Abbe numbers were about a quarter too high, and absorption near the edge was often only half the measured."}, "notes": ["Local fields would lower the index and the absorption most for light polarised perpendicular to its layers. In our tests on four layered semiconductors, that index less the one within the layers was 0.2 to 0.6 too high, so a large birefringence may be half the real one, and a small one many times too small or of the wrong sign.", "The onsets share the error of HSE06's gap. In our tests on 150 semiconductors to which it gave 1 to 4 eV, HSE06 missed the measured gap by 0.3 eV on average, and was up to about 1 eV too narrow in ionic ones.", "The remaining notes are on the crystal's structure and ground state.", "The gap in r²SCAN+rVV10 is typically 20 to 30% too narrow, by our tests."], "structure": {"cell": {"a": 3.902, "b": 5.233, "c": 8.03}, "sites": [["Y", "1a", 0, 0, 0], ["Sc", "1d", 0.5, 0.5, 0.2714], ["S", "1b", 0, 0.5, 0.0586], ["S", "1c", 0.5, 0, 0.2363], ["Br", "1b", 0, 0.5, 0.499], ["Br", "1c", 0.5, 0, 0.7519]], "relaxed_in": "r²SCAN+rVV10", "starting_structure": "a calculated one from the Open Quantum Materials Database"}, "values": {"refractive_index_at_long_wavelengths": 2.18, "electronic_permittivity": 4.76, "refractive_index_at_589_nm": 2.29, "refractive_index_at_589_nm_by_polarisation": {"along a": 2.31, "along b": 2.38, "along c": 2.18}, "birefringence_at_long_wavelengths": 0.136, "birefringence_at_589_nm": 0.193, "abbe_number": 14, "onset_of_direct_absorption_at_1_per_μm_eV": 3.6, "onset_above_band_gap_eV": 0.36, "onset_of_direct_absorption_at_10_per_μm_eV": 3.85, "direct_absorption_at_589_nm_per_μm": 0, "efficiency_of_an_ideal_solar_cell_0.5_μm_thick_by_direct_absorption_percent": 1.0}, "ground_state": {"method": "r²SCAN+rVV10", "program": "dft", "energy_above_hull_meV_per_atom": 26, "magnetic_order": "none"}, "notes_on_the_results": {"notes": ["Every transition is moved up by 0.74 eV, which makes the least direct gap 3.37 eV, as in HSE06. The band gap in HSE06 is 3.23 eV, and without phonons nothing is absorbed between the two.", "The transition across r²SCAN+rVV10's least direct gap, at Γ, is weak: its Kane energy 2|p|²/m is 0.14 eV, as a mean over polarisations (0.33 along a, 0.08 along b and 0.00 along c). That is summed over the 2 transitions within about 0.03 eV of the lowest. The first transition at that point whose mean Kane energy is 1 eV or more lies 0.24 eV higher.", "Some polarisation reaches 1 per μm at 3.55 eV, and at 3.87 eV all of them do, a spread of 0.32 eV. By axis, it is first reached at 3.55 eV along a, 3.60 eV along b and 3.87 eV along c.", "Up to 10 eV, the mean ε₂, smoothed by 0.1 eV, has peaks of 6.4 at 4.5 eV, 5.0 at 5.6 eV and 5.0 at 7.4 eV."]}, "run_times": {"this_property": ["HSE06 single point with band energies (6 atoms, 64 k-points, bands at 3 k-points): 18 s on 16 vCPUs (Intel Xeon).", "r²SCAN+rVV10 single point with independent-particle optics (6 atoms, 108 k-points, 64 bands, k·p interpolation between the k-points): 45 s on 4 vCPUs (Intel Xeon).", "r²SCAN+rVV10 single point with independent-particle optics (6 atoms, 108 k-points, 1 k-point for the optics, 24 empty bands): 24 s on 4 vCPUs (Intel Xeon).", "Together these used 9.4 vCPU-minutes."]}}